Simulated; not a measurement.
{"series": "Ions by the loss of PMe3 from MH3(PMe3), in the gas", "what_changes": "the central atom, M", "about": "These values are gathered from the members' own records, and the series may have further members that aren't given here. A pair of members is compared in the methods that have both. The methods disagree on it if two put it in opposite orders, each by more than any stated margin, and it's otherwise too close to tell if one is within that margin. Signs are counted likewise. A percentage is null where the mean size is within the margin. Agreement between methods doesn't show that they're right.", "quantities": [{"quantity": "the threshold at 0 K of dissociative ionisation, in eV", "methods_and_checks": ["A threshold is the least energy that an electron has to bring for the parts at rest, with no barrier or resonance calculated, and a negative one means that the step gives out energy. Single points in PySCF, in a triple-zeta basis with diffuse functions (quadruple zeta for CCSD(T)), on ωB97X-D3(BJ) structures, with a shared spin–orbit shift and, unless the value is vertical, zero-point energy. A member may never have been made. Each ion has the lowest form that any start reached. Other isomers weren't searched for, and may lie lower. The check that follows covers only the members that are marked as within it. On 16 measured thresholds of dissociative ionisation (of halomethanes, three hydrides and three carbonyls), ωB97M-V is off by a mean of 0.25 eV (2.1%), which passes the limit of 3% that was set beforehand, as do its trends."], "members": [{"member": "e⁻ + BH3(PMe3) → BH3⁺ + PMe3 + 2 e⁻", "ωB97M-V": 13.5, "PBE0-D3(BJ)": 13.63, "r²SCAN-D4": 13.56, "B2GP-PLYP-D3(BJ)": 13.46, "CCSD(T)": 13.59}, {"member": "e⁻ + AlH3(PMe3) → AlH3⁺ + PMe3 + 2 e⁻", "ωB97M-V": 11.44, "PBE0-D3(BJ)": 11.47, "r²SCAN-D4": 11.41, "B2GP-PLYP-D3(BJ)": 11.45, "CCSD(T)": 11.55}, {"member": "e⁻ + GaH3(PMe3) → GaH3⁺ (as loosely held pieces) + PMe3 + 2 e⁻", "note": "GaH3⁺ has 1 stretched or broken Ga–H bond (2.17 Å). Without the long bond, its pieces are GaH2 (Hirshfeld charge +0.82) and H (Hirshfeld charge +0.18). So this value isn't comparable with an intact ion's.", "ωB97M-V": 11.2, "PBE0-D3(BJ)": 11.2, "r²SCAN-D4": 11.29, "B2GP-PLYP-D3(BJ)": 11.2, "CCSD(T)": 11.29}, {"member": "e⁻ + InH3(PMe3) → InH3⁺ (as loosely held pieces) + PMe3 + 2 e⁻", "note": "InH3⁺ has 1 stretched or broken In–H bond (2.45 Å). Without the long bond, its pieces are InH2 (Hirshfeld charge +0.85) and H (Hirshfeld charge +0.15). So this value isn't comparable with an intact ion's.", "ωB97M-V": 10.48, "PBE0-D3(BJ)": 10.4, "r²SCAN-D4": 10.44, "B2GP-PLYP-D3(BJ)": 10.42, "CCSD(T)": 10.48}], "agreement": {"margin": 0.05, "all methods": {"on_each_member's_sign": {"agree": 4, "disagree": 0}, "on_each_pair's_order": {"agree": 6, "disagree": 0}}, "PBE0-D3(BJ) against ωB97M-V": {"on_each_member's_sign": {"agree": 4, "disagree": 0}, "on_each_pair's_order": {"agree": 6, "disagree": 0}, "mean_difference": 0.02, "mean_absolute_difference_as_percent_of_the_mean_size": 0.5, "mean_absolute_difference_in_changes_between_members_as_percent_of_their_mean_size": 7.1}, "r²SCAN-D4 against ωB97M-V": {"on_each_member's_sign": {"agree": 4, "disagree": 0}, "on_each_pair's_order": {"agree": 6, "disagree": 0}, "mean_difference": 0.02, "mean_absolute_difference_as_percent_of_the_mean_size": 0.5, "mean_absolute_difference_in_changes_between_members_as_percent_of_their_mean_size": 5.2}, "B2GP-PLYP-D3(BJ) against ωB97M-V": {"on_each_member's_sign": {"agree": 4, "disagree": 0}, "on_each_pair's_order": {"agree": 6, "disagree": 0}, "mean_difference": -0.0225, "mean_absolute_difference_as_percent_of_the_mean_size": 0.2, "mean_absolute_difference_in_changes_between_members_as_percent_of_their_mean_size": 2.7}, "CCSD(T) against ωB97M-V": {"on_each_member's_sign": {"agree": 4, "disagree": 0}, "on_each_pair's_order": {"agree": 6, "disagree": 0}, "mean_difference": 0.0725, "mean_absolute_difference_as_percent_of_the_mean_size": 0.6, "mean_absolute_difference_in_changes_between_members_as_percent_of_their_mean_size": 3.5}}}, {"quantity": "the threshold at 0 K of dissociative attachment, with the electron on what remains, in eV", "methods_and_checks": ["A threshold is the least energy that an electron has to bring for the parts at rest, with no barrier or resonance calculated, and a negative one means that the step gives out energy. Single points in PySCF, in a triple-zeta basis with diffuse functions (quadruple zeta for CCSD(T)), on ωB97X-D3(BJ) structures, with a shared spin–orbit shift and, unless the value is vertical, zero-point energy. A member may never have been made. Each ion has the lowest form that any start reached. Other isomers weren't searched for, and may lie lower. Thresholds of attachment aren't checked against measurements."], "members": [{"member": "e⁻ + AlH3(PMe3) → AlH3⁻ + PMe3", "ωB97M-V": 0.81, "PBE0-D3(BJ)": 0.75, "r²SCAN-D4": 0.67, "B2GP-PLYP-D3(BJ)": 0.86, "CCSD(T)": 0.72}, {"member": "e⁻ + GaH3(PMe3) → GaH3⁻ + PMe3", "ωB97M-V": 0.71, "PBE0-D3(BJ)": 0.75, "r²SCAN-D4": 0.69, "B2GP-PLYP-D3(BJ)": 0.85, "CCSD(T)": 0.71}, {"member": "e⁻ + InH3(PMe3) → InH3⁻ + PMe3", "ωB97M-V": 0.32, "PBE0-D3(BJ)": 0.36, "r²SCAN-D4": 0.27, "B2GP-PLYP-D3(BJ)": 0.47, "CCSD(T)": 0.31}], "agreement": {"margin": 0.05, "all methods": {"on_each_member's_sign": {"agree": 3, "disagree": 0}, "on_each_pair's_order": {"agree": 2, "disagree": 0, "too_close_to_tell": 1}}, "PBE0-D3(BJ) against ωB97M-V": {"on_each_member's_sign": {"agree": 3, "disagree": 0}, "on_each_pair's_order": {"agree": 2, "disagree": 0, "too_close_to_tell": 1}, "mean_difference": 0.00667, "mean_absolute_difference_as_percent_of_the_mean_size": 7.6, "mean_absolute_difference_in_changes_between_members_as_percent_of_their_mean_size": 20.4}, "r²SCAN-D4 against ωB97M-V": {"on_each_member's_sign": {"agree": 3, "disagree": 0}, "on_each_pair's_order": {"agree": 2, "disagree": 0, "too_close_to_tell": 1}, "mean_difference": -0.07, "mean_absolute_difference_as_percent_of_the_mean_size": 11.4, "mean_absolute_difference_in_changes_between_members_as_percent_of_their_mean_size": 24.5}, "B2GP-PLYP-D3(BJ) against ωB97M-V": {"on_each_member's_sign": {"agree": 3, "disagree": 0}, "on_each_pair's_order": {"agree": 2, "disagree": 0, "too_close_to_tell": 1}, "mean_difference": 0.113, "mean_absolute_difference_as_percent_of_the_mean_size": 18.5, "mean_absolute_difference_in_changes_between_members_as_percent_of_their_mean_size": 20.4}, "CCSD(T) against ωB97M-V": {"on_each_member's_sign": {"agree": 3, "disagree": 0}, "on_each_pair's_order": {"agree": 2, "disagree": 0, "too_close_to_tell": 1}, "mean_difference": -0.0333, "mean_absolute_difference_as_percent_of_the_mean_size": 5.4, "mean_absolute_difference_in_changes_between_members_as_percent_of_their_mean_size": 18.4}}}]}